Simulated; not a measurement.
{"formula": "MnRh", "space_group": "Pm-3m", "property": "phonon-limited electrical resistivity", "method": {"name": "An attempt at harmonic phonons and their coupling to each spin's electrons by linear response in PBEsol, without spin–orbit coupling", "program": "dft", "known_error": "It leaves out magnons and disorder of the spins, and in our tests it gave 0.24 to 0.79 times the measured resistivities of seven magnets that are ordered at 300 K, and Fe's current a polarisation of 21%, against 77% measured in a film (arXiv:2412.20531)."}, "notes": ["It's in PBEsol since we don't run r²SCAN's linear response on magnets.", "The remaining notes are on the crystal's structure and ground state.", "r²SCAN can give a metal moments that are too large, or that the real one lacks, and can choose the wrong order.", "r²SCAN's large moments on Mn made several metals' volumes over 5% too large in our tests."], "caution": "The crystal's structure or ground state is in some doubt; see the notes after the results.", "structure": {"cell": {"a": 3.034}, "sites": [["Mn", "1a", 0, 0, 0], ["Rh", "1b", 0.5, 0.5, 0.5]], "relaxed_in": "r²SCAN", "starting_structure": "a measured one from the Crystallography Open Database"}, "values": {"resistivity_300K_microohm_cm": null}, "ground_state": {"method": "r²SCAN", "program": "dft", "energy_above_hull_meV_per_atom": 0, "magnetic_order": "antiferromagnetic", "kind_of_order_is_decided_in_this_method": false}, "notes_on_the_results": {"notes": ["No value is given. In PBEsol it has an imaginary harmonic phonon, of 3.0i meV at q = (0.25, 0, 0) in the reciprocal axes of the cell that is given, as folded into the magnetic cell's zone. In this magnetic order the crystal may distort, or be held by its atoms' own motion, or the functional may be wrong. A mode this small can also come from too few k-points. In that phonon, Rh has 50% of the atoms' mean square displacement and Mn 50%. Of the mean square motion between Rh and its nearest neighbours (Mn), 1% is along the bonds and the rest across them. The run stops at the first phonon past about 2.5i meV, so any that it hadn't reached may be more strongly imaginary. For the linear response, the crystal was first relaxed again in PBEsol, where its volume is 4.8% smaller. The moments within its atoms' spheres are 14% below the ground state's.", "The remaining notes are on the crystal's structure and ground state.", "The magnetic order is undecided, since the lowest states are too close to rank with confidence."]}, "run_times": {"this_property": ["PBEsol single point, 2 runs (8 atoms, spin-polarised): 7 s (108 k-points) and 17 s (864 k-points) on 4 vCPUs (AMD EPYC).", "PBEsol relaxation (8 atoms, 392 k-points, spin-polarised, 6 steps): 11 s on 16 vCPUs (AMD EPYC).", "PBEsol DFPT electron–phonon coupling with its ground state and Boltzmann resistivity, stopped early after an imaginary phonon (8 atoms, 432 k-points, 16-point q-mesh, spin-polarised): 10 min on 60 vCPUs (Intel Xeon).", "Together these used 10 vCPU-hours."]}}